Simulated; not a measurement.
{"formula": "TiCuSn2", "space_group": "P4/nmm", "property": "plasma frequency and Fermi velocity", "method": {"name": "r²SCAN", "program": "The DFT code and BoltzTraP2 26.3.1", "known_error": "In our tests on 28 metals, its plasma frequencies missed the measured ones by 13% in the median and were mostly too high, most of all in the magnets Fe and FeSn, at 1.7 and 2.6 times the measured."}, "notes": ["BoltzTraP2 interpolated the bands from 846 irreducible k-points. The sums over the Fermi surface are at 300 K, without spin–orbit coupling. The plasma frequency is Drude's, unscreened. All electrons are taken to have one mean free path λ, which isn't calculated. Correlations that make electrons heavier are left out.", "The remaining notes are on the crystal's structure and ground state.", "r²SCAN puts grey tin, the reference for Sn, about 0.1 eV per atom too far below white tin, the metal (against the real difference in Mehl et al., arXiv:2010.07168). So a metal's formation energy can be about 0.1 eV too high for each Sn atom, as our fit to measured intermetallics also finds, with a wide scatter. That changes its energy above the hull only where elemental Sn is a competing phase."], "structure": {"origin_choice": 2, "cell": {"a": 4.076, "c": 8.972}, "sites": [["Ti", "2c", 0.25, 0.25, 0.2522], ["Cu", "2a", 0.75, 0.25, 0], ["Sn", "2b", 0.75, 0.25, 0.5], ["Sn", "2c", 0.25, 0.25, 0.8194]], "relaxed_in": "r²SCAN", "starting_structure": "a calculated one from the Alexandria database"}, "values": {"plasma_frequency_eV": 3.78, "rms_fermi_velocity_1e5_m_per_s": 3.88, "resistivity_times_mean_free_path_1e-16_ohm_m2": 14.3, "lowest_plasma_frequency_eV": 3.1, "highest_plasma_frequency_eV": 4.08, "resistivity_times_mean_free_path_along_best_axis_1e-16_ohm_m2": 12.7, "resistivity_times_mean_free_path_along_worst_axis_1e-16_ohm_m2": 19.1}, "ground_state": {"method": "r²SCAN", "program": "dft", "energy_above_hull_meV_per_atom": 73, "magnetic_order": "none"}, "notes_on_the_results": {"notes": ["The plasma frequency is 4.08 eV in the ab plane and 3.10 along c, with a root mean square of 3.78. On their own k-mesh, these sums have 0.68 states per eV and atom at the Fermi level.", "The resistivity times λ is 12.7 × 10⁻¹⁶ Ω m² in the ab plane and 19.1 along c, with a harmonic mean of 14.3."]}, "run_times": {"this_property": ["r²SCAN single point with band energies, 2 runs (8 atoms, 294 k-points): 8 s (bands at 135 k-points) and 14 s (bands at 60 k-points) on 4 vCPUs (AMD EPYC).", "r²SCAN single point with band energies, 5 runs (8 atoms, 294 k-points): from 9 s (bands at 324 k-points) to 20 s (bands at 846 k-points) on 16 vCPUs (AMD EPYC), summing to 62 s.", "BoltzTraP2, band interpolation and Boltzmann transport, 4 runs (8 atoms): from 3 s (4 bands, 60 irreducible k-points) to 8 s (5 bands, 846 irreducible k-points) on 4 vCPUs (AMD EPYC), summing to 19 s.", "Together these used 19 vCPU-minutes."]}}